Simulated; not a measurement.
{"formula": "C14H10CdN6O6", "space_group": "C2/c", "property": "relaxed structure and formation energy", "method": {"name": "r²SCAN+rVV10", "program": "dft", "known_error": "On molecular and organic crystals with hydrogen in our tests, none with a Hubbard U, it put 14 formation energies 0.1 eV per atom below their measured enthalpies, and made volumes 5% too small, on average. Its competing phases and elements may have used any of our builds. Put on one zero, their energies agreed within 0.13 meV per atom in nine of ten, but about one magnetic run in fifty ended in another state."}, "notes": ["The hull is built from a list of measured and predicted phases of these elements, in the same method. Most of those were relaxed by a learned potential and then loosely by DFT, which in a few left the potential's cell as it was.", "The formation energy leaves out zero-point energy, which matters with so much hydrogen.", "An organic compound can lie far above the hull and still keep, since its bonds change only over high barriers.", "The groups are judged by their atoms' distances, and leave out bonds to metals.", "A label such as C1 counts that element's sites, in the structure's order.", "The formation energy is relative to hcp Cd, graphite, O₂ molecules, N₂ molecules and H₂ molecules.", "Our list of phases has no other structure of this formula, so none was compared.", "The gap in r²SCAN+rVV10 is typically 20 to 30% too narrow, by our tests."], "structure": {"cell": {"a": 11.602, "b": 11.758, "c": 11.922, "beta": 102.63}, "sites": [["Cd", "4e", 0, 0.1839, 0.25], ["C", "8f", 0.0173, 0.3294, 0.4833], ["C", "8f", 0.0187, 0.3781, 0.9232], ["C", "8f", 0.1392, 0.29, 0.4914], ["C", "8f", 0.1346, 0.4141, 0.9362], ["C", "8f", 0.1699, 0.3502, 0.1306], ["C", "8f", 0.2122, 0.4004, 0.0421], ["C", "8f", 0.23, 0.3126, 0.5866], ["O", "8f", 0.0181, 0.0066, 0.3734], ["O", "8f", 0.1386, 0.0919, 0.6182], ["O", "8f", 0.1557, 0.0757, 0.1964], ["N", "8f", 0.0583, 0.3153, 0.1184], ["N", "8f", 0.0918, 0.0054, 0.6458], ["N", "8f", 0.1621, 0.2278, 0.405], ["H", "8f", 0.043, 0.3871, 0.6587], ["H", "8f", 0.166, 0.4522, 0.8657], ["H", "8f", 0.217, 0.3646, 0.6576], ["H", "8f", 0.1964, 0.0726, 0.9439], ["H", "8f", 0.2273, 0.3382, 0.2148]], "relaxed_in": "r²SCAN+rVV10", "before_relaxation": {"source": "a measured one from the Crystallography Open Database", "space_group": "C2/c", "cell": {"a": 11.66, "b": 11.987, "c": 12.145, "beta": 103.35}, "sites": [["Cd", "4e", 0, 0.1831, 0.25], ["C", "8f", 0.0188, 0.3241, 0.482], ["C", "8f", 0.0192, 0.3758, 0.9282], ["C", "8f", 0.1394, 0.2894, 0.4879], ["C", "8f", 0.1391, 0.4035, 0.9435], ["C", "8f", 0.1714, 0.3489, 0.1342], ["C", "8f", 0.2114, 0.3892, 0.0458], ["C", "8f", 0.2264, 0.3073, 0.588], ["O", "8f", 0.0147, 0.0048, 0.3711], ["O", "8f", 0.1423, 0.0886, 0.6149], ["O", "8f", 0.1558, 0.0725, 0.1979], ["N", "8f", 0.0591, 0.3119, 0.1214], ["N", "8f", 0.0938, 0.005, 0.65], ["N", "8f", 0.1623, 0.227, 0.4053], ["H", "8f", 0.0221, 0.3579, 0.6455], ["H", "8f", 0.1585, 0.4556, 0.8938], ["H", "8f", 0.2064, 0.3557, 0.6419], ["H", "8f", 0.2079, 0.0965, 0.945], ["H", "8f", 0.2256, 0.3404, 0.2058]]}}, "values": {"formation_energy_eV_per_atom": -0.126, "energy_above_hull_meV_per_atom": 427, "cohesive_energy_eV_per_atom": 4.95, "band_gap_eV": 2.33, "gap_is_direct": false, "least_direct_gap_eV": 2.36, "density_g_per_cm3": 1.97, "volume_Å3_per_atom": 10.72, "magnetic_order": "none", "covalent_groups_of_non_metals_per_formula_unit": {"C14H10N4": 1, "NO3": 2}, "dimensions_of_bonding": 1, "is_polar": false, "nearest_neighbours_Å": {"C–H": 1.08, "O–N": 1.23, "C–N": 1.32, "Cd–N": 2.39}, "neighbours": {"Cd": "4 N (2 at 2.39 and 2 at 2.40 Å) and 4 O (2 at 2.41 and 2 at 2.53 Å) [2 more N at 2.87 Å]", "C1 and C3": "1 N at 1.34 Å and 2 C at 1.40 to 1.47 Å", "C2, C4 and C6": "1 H at 1.08 Å and 2 C at 1.39 to 1.40 Å (C–C–C 118 to 119°)", "C5 and C7": "1 H at 1.08 to 1.09 Å, 1 N at 1.32 to 1.34 Å and 1 C at 1.39 to 1.40 Å (N–C–C 122 to 123°)", "O1 and O3": "1 N at 1.25 to 1.28 Å and 1 Cd at 2.41 to 2.53 Å (N–O–Cd 92 to 97°)", "O2": "1 N at 1.23 Å", "N1 and N3": "2 C at 1.32 to 1.34 Å (119° apart) and 1 Cd at 2.39 to 2.40 Å", "N2": "3 O (1 at 1.23, 1 at 1.25 and 1 at 1.28 Å)", "H1, H2, H3, H4 and H5": "1 C at 1.08 to 1.09 Å"}, "lowest_mixture_of_other_formulas": [{"formula": "NH4CH2O2N", "space_group": "Ibam", "share_of_atoms": 0.446, "formation_energy_eV_per_atom": -0.731, "structure_is_from": "the Materials Project"}, {"formula": "C", "share_of_atoms": 0.297}, {"formula": "CdCO3", "space_group": "R-3c", "share_of_atoms": 0.135, "formation_energy_eV_per_atom": -1.547, "structure_is_from": "the Materials Project"}, {"formula": "C3H6N6", "space_group": "P2_1/c", "share_of_atoms": 0.068, "formation_energy_eV_per_atom": -0.23}, {"formula": "N2", "space_group": "P4_2/mnm", "share_of_atoms": 0.054, "formation_energy_eV_per_atom": -0.047, "structure_is_from": "the Materials Project"}], "energy_above_that_mixture_meV_per_atom": 427}, "measured": ["Measured at an unlisted temperature: a = 11.660 Å, b = 11.987 Å, c = 12.145 Å and β = 103.35° (Inorganic Chemistry, 1999; COD 4322575). The relaxed volume is 3.9% smaller. In the measured cell, the relaxed fractional coordinates put every atom but H within 0.16 Å of its measured place, and every H within 0.44 Å. A measured place of H is often rough, above all where it was found with X-rays, which hardly see H and put it too near the atom that it is bonded to."], "notes_on_the_results": {"notes": ["DFT reaches this structure both by itself and after a learned potential has taken the relaxation's first steps. No distortion of lower symmetry was looked for, except any that an order of spins or orbitals brings, so the crystal may be unstable against one.", "Through its 4 O, Cd shares edges with 2 N. Through its 3 O, N2 shares an edge with 1 Cd. That count leaves out C.", "The strongest bonds, judged by their lengths, form chains, and the shortest contact between those is O–H at 2.26 Å. Between atoms other than H it is C–O at 2.78 Å.", "No moments survive from a start with parallel spins.", "The band gap is indirect, from the zone-boundary point k = (0.5, 0.5, −0.5) to Γ. The least direct gap lies at the zone-boundary point k = (0.5, 0.5, −0.5). Here k is in the reciprocal axes of the conventional cell."]}, "run_times": {"relaxation_and_ground_state": ["The learned potential PET-MAD, first guess at the structure, which DFT may not use (74 atoms): 44 s on 4 vCPUs (AMD EPYC).", "r²SCAN+rVV10 single point, 2 runs (74 atoms, 12 k-points, spin-polarised): 14 to 18 s each on 16 vCPUs (AMD EPYC).", "r²SCAN+rVV10 relaxation, 4 runs (74 atoms): from 19 s (50 k-points, 2 steps) to 43 s (12 k-points, 14 steps) on 16 vCPUs (AMD EPYC), summing to 1.9 min.", "r²SCAN+rVV10 single point with band energies, 2 runs (74 atoms, 16 k-points): 21 s (bands at 28 k-points) and 41 s (bands at 59 k-points) on 16 vCPUs (AMD EPYC).", "Together these used 59 vCPU-minutes."]}}